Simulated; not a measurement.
{"formula": "Ag2GeSe2S", "space_group": "Cmc2_1", "property": "infrared spectrum", "method": {"name": "r²SCAN+rVV10, from the harmonic vibrations at Γ and the Born charges, with the response to a field in r²SCAN", "program": "our DFT code", "known_error": "In our tests of r²SCAN on 200 measured infrared and Raman lines of 41 crystals, half of the frequencies were within 1.6% and nine in ten within 7%, soft ones worst, but no intensity was compared with a measurement."}, "notes": ["By symmetry, the optical modes are 8A2, seen in Raman spectra alone; and 9A1 + 7B1 + 9B2, seen in both Raman and infrared spectra.", "Only a few kinds of bond are examined in naming a mode's motion, so it may also stretch others.", "The lines are at their harmonic, transverse frequencies. Stability away from Γ wasn't calculated. Intensities are areas, averaged over directions and for a mole of the formula as it's written. A relative one has the largest as 100, and is null where symmetry forbids the line. Brackets give the direction of the field that is absorbed. Only the main shares of the kinetic energy are given.", "The remaining notes are on the crystal's structure and ground state.", "r²SCAN+rVV10 puts Cu's and Ag's filled d levels too high, so such a compound's gap is typically 0.6 to 1.1 eV too narrow, and can close."], "caution": "Some of these results are doubtful; see the notes after them.", "structure": {"cell": {"a": 12.096, "b": 7.22, "c": 6.564}, "sites": [["Ag", "8b", 0.1376, 0.1498, 0], ["Ge", "4a", 0, 0.3439, 0.475], ["Se", "8b", 0.1633, 0.1955, 0.3924], ["S", "4a", 0, 0.3657, 0.8344]], "relaxed_in": "r²SCAN+rVV10", "starting_structure": "a calculated one from the Alexandria database"}, "values": {"infrared_active_lines": 25, "strongest_line_cm-1": 285, "its_intensity_km_per_mol": 284, "total_intensity_km_per_mol": 1257, "highest_polar_longitudinal_frequency_cm-1": 358, "lines": [{"frequency_cm-1": 21, "symmetry": "A2", "relative_intensity": null, "raman_active": true, "kinetic_energy": "Ag 79%, Se 19%"}, {"frequency_cm-1": 27, "symmetry": "A1 (∥ c)", "relative_intensity": 0, "raman_active": true, "kinetic_energy": "Ag 66%, Se 27%"}, {"frequency_cm-1": 37, "symmetry": "B1 (∥ a)", "relative_intensity": 0, "raman_active": true, "kinetic_energy": "Ag 70%, Se 30%"}, {"frequency_cm-1": 38, "symmetry": "A2", "relative_intensity": null, "raman_active": true, "kinetic_energy": "Ag 75%, Se 16%"}, {"frequency_cm-1": 40, "symmetry": "B2 (∥ b)", "relative_intensity": 0, "raman_active": true, "kinetic_energy": "Ag 82%"}, {"frequency_cm-1": 46, "symmetry": "A1 (∥ c)", "relative_intensity": 0, "raman_active": true, "kinetic_energy": "Ag 83%"}, {"frequency_cm-1": 58, "symmetry": "B1 (∥ a)", "relative_intensity": 0, "raman_active": true, "kinetic_energy": "Ag 63%, Se 22%"}, {"frequency_cm-1": 58, "symmetry": "B2 (∥ b)", "relative_intensity": 0, "raman_active": true, "kinetic_energy": "Ag 73%, Se 16%"}, {"frequency_cm-1": 67, "symmetry": "A2", "relative_intensity": null, "raman_active": true, "kinetic_energy": "Ag 54%, Se 29%, Ge 16%"}, {"frequency_cm-1": 75, "symmetry": "B1 (∥ a)", "relative_intensity": 10, "raman_active": true, "kinetic_energy": "Ag 73%, Se 15%"}, {"frequency_cm-1": 93, "symmetry": "A2", "relative_intensity": null, "raman_active": true, "kinetic_energy": "Se 42%, Ag 41%, Ge 17%"}, {"frequency_cm-1": 95, "symmetry": "A1 (∥ c)", "relative_intensity": 0, "raman_active": true, "kinetic_energy": "Ge 56%, Ag 30%"}, {"frequency_cm-1": 112, "symmetry": "B2 (∥ b)", "relative_intensity": 2, "raman_active": true, "kinetic_energy": "Ag 49%, Ge 27%, Se 17%"}, {"frequency_cm-1": 138, "symmetry": "A1 (∥ c)", "relative_intensity": 0, "raman_active": true, "kinetic_energy": "Ag 34%, Ge 32%, Se 31%"}, {"frequency_cm-1": 140, "symmetry": "A2", "relative_intensity": null, "raman_active": true, "kinetic_energy": "Se 77%, S 17%"}, {"frequency_cm-1": 143, "symmetry": "B1 (∥ a)", "relative_intensity": 1, "raman_active": true, "kinetic_energy": "Se 81%"}, {"frequency_cm-1": 151, "symmetry": "A1 (∥ c)", "relative_intensity": 38, "raman_active": true, "kinetic_energy": "Se 65%, Ag 23%"}, {"frequency_cm-1": 154, "symmetry": "B2 (∥ b)", "relative_intensity": 16, "raman_active": true, "kinetic_energy": "Se 69%, Ag 24%"}, {"frequency_cm-1": 159, "symmetry": "A2", "relative_intensity": null, "raman_active": true, "kinetic_energy": "Se 70%, Ag 28%"}, {"frequency_cm-1": 162, "symmetry": "B1 (∥ a)", "relative_intensity": 0, "raman_active": true, "kinetic_energy": "Se 67%, Ag 30%"}, {"frequency_cm-1": 167, "symmetry": "A1 (∥ c)", "relative_intensity": 2, "raman_active": true, "kinetic_energy": "Se 76%, Ag 17%"}, {"frequency_cm-1": 167, "symmetry": "B2 (∥ b)", "relative_intensity": 4, "raman_active": true, "kinetic_energy": "Se 78%, Ag 16%"}, {"frequency_cm-1": 176, "symmetry": "B2 (∥ b)", "relative_intensity": 0, "raman_active": true, "kinetic_energy": "Ge 69%"}, {"frequency_cm-1": 196, "symmetry": "A2", "relative_intensity": null, "raman_active": true, "kinetic_energy": "S 74%, Ag 16%"}, {"frequency_cm-1": 199, "symmetry": "B1 (∥ a)", "relative_intensity": 15, "raman_active": true, "kinetic_energy": "S 69%, Ag 15%"}, {"frequency_cm-1": 243, "symmetry": "B2 (∥ b)", "relative_intensity": 16, "raman_active": true, "kinetic_energy": "Se 67%, Ge 28%", "motion": "stretches Ge–Se"}, {"frequency_cm-1": 249, "symmetry": "A1 (∥ c)", "relative_intensity": 2, "raman_active": true, "kinetic_energy": "Se 47%, S 36%, Ge 16%"}, {"frequency_cm-1": 285, "symmetry": "A1 (∥ c)", "relative_intensity": 100, "raman_active": true, "kinetic_energy": "S 56%, Ge 31%", "motion": "stretches Ge–S"}, {"frequency_cm-1": 292, "symmetry": "B2 (∥ b)", "relative_intensity": 11, "raman_active": true, "kinetic_energy": "S 89%", "motion": "stretches Ge–S"}, {"frequency_cm-1": 305, "symmetry": "B1 (∥ a)", "relative_intensity": 67, "raman_active": true, "kinetic_energy": "Ge 60%, Se 39%", "motion": "stretches Ge–Se"}, {"frequency_cm-1": 307, "symmetry": "A2", "relative_intensity": null, "raman_active": true, "kinetic_energy": "Ge 62%, Se 38%", "motion": "stretches Ge–Se"}, {"frequency_cm-1": 326, "symmetry": "A1 (∥ c)", "relative_intensity": 59, "raman_active": true, "kinetic_energy": "S 79%, Ge 18%", "motion": "stretches Ge–S"}, {"frequency_cm-1": 340, "symmetry": "B2 (∥ b)", "relative_intensity": 97, "raman_active": true, "kinetic_energy": "S 74%, Ge 26%", "motion": "stretches Ge–S"}]}, "ground_state": {"method": "r²SCAN+rVV10", "program": "our DFT code", "energy_above_hull_meV_per_atom": 31, "magnetic_order": "none"}, "repeats": [{"of": "the infrared spectrum", "report": ["Where the record gives no value, any figure that this repeat has for it isn't a value either.", "The force constants were calculated again, by displacements in VASP with r²SCAN+rVV10, on the first calculation's structure, with no atom relaxed again. The highest mode lies at 341 cm⁻¹. The line at 285 cm⁻¹ moves to 286. The strengths weren't repeated, so the choice of the strongest line is the first calculation's. In r²SCAN+rVV10 the least direct gap is only 0.76 eV, and under 1 eV VASP's response needs more k-points than we give it time for.", "A value that rests on strengths which weren't repeated (here the strength of the strongest infrared line; the strength per volume of all the infrared lines; the share of the strongest infrared line in the strength of all) isn't checked by this."], "run_times": {"this_calculation": ["Our DFT code, r²SCAN+rVV10 finite-difference Γ-point phonons with their ground state (12 atoms, 576 k-points): 19 min on 16 vCPUs (Intel Xeon)."]}}], "notes_on_the_results": {"notes": ["The second strongest line, at 340 cm⁻¹, is 97% as strong as the strongest, so a small error could make them change places.", "The Born charges, as means over directions and each element's atoms, are 1.13 for Ag, 3.04 for Ge, −1.59 for Se and −2.12 for S. A line's dipole needn't follow from the mean Born charges, since their principal values run from −2.36 to −1.19 for Se and from −4.13 to −0.93 for S."]}, "run_times": {"this_property": ["Our DFT code, r²SCAN+rVV10 finite-difference Γ-point phonons with their ground state (12 atoms, 120 k-points): 3.8 min on 16 vCPUs (AMD EPYC).", "Our DFT code, r²SCAN DFPT permittivity and Born charges with their ground state (12 atoms, 120 k-points, further k-points of its own for the field's response): 2.2 min on 16 vCPUs (AMD EPYC).", "Together these used 96 vCPU-minutes."]}}